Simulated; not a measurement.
{"formula": "Pt3Ag7", "space_group": "C2/m", "property": "electric field gradients and quadrupole couplings", "method": {"name": "r²SCAN", "program": "dft", "known_error": "These runs use's own PAW data, which differ from the ground state's."}, "notes": ["The gradients are for atoms at rest. Vzz is the tensor's principal value of largest size. A site's number counts its element's sites in the structure's order.", "Spin–orbit coupling is left out, which can move the gradients at and beside Pt. In our tests it moved some heavy elements' by next to nothing, and Bi's in Bi₂Se₃ by over half."], "caution": "Some of these results are doubtful; see the notes after them.", "values": {"sites": {"Pt1": {"Vzz_1e21_V_per_m2": 1.19, "asymmetry": 0.31, "Vzz_axis": "towards a neighbouring Ag"}, "Pt2": {"Vzz_1e21_V_per_m2": 4.84, "asymmetry": 0.19, "Vzz_axis": "at 89° to its shortest bond (to Pt)"}, "Ag1": {"Vzz_1e21_V_per_m2": 4.96, "asymmetry": 0.1}, "Ag2": {"Vzz_1e21_V_per_m2": -3.24, "asymmetry": 0.47}, "Ag3": {"Vzz_1e21_V_per_m2": 5.2, "asymmetry": 0.05}, "Ag4": {"Vzz_1e21_V_per_m2": 4.47, "asymmetry": 0.4}}}, "structure": {"cell": {"a": 14.556, "b": 4.062, "c": 5.706, "beta": 101.54}, "sites": [["Pt", "2a", 0, 0, 0], ["Pt", "4i", 0.2013, 0, 0.5944], ["Ag", "2c", 0, 0, 0.5], ["Ag", "4i", 0.1999, 0, 0.098], ["Ag", "4i", 0.3999, 0, 0.202], ["Ag", "4i", 0.3995, 0, 0.7014]], "relaxed_in": "r²SCAN", "starting_structure": "a calculated one from the Alexandria database"}, "ground_state": {"method": "r²SCAN", "program": "dft", "energy_above_hull_meV_per_atom": 44, "magnetic_order": "none"}, "notes_on_the_results": {"notes": ["At Pt1, a coarser mesh of k-points changes the gradient by 15%.", "By Löwdin's projections in the DFT code, Pt1's d orbitals hold 9.37 electrons, and dxy + dx²−y² − (dxz + dyz)/2 − dz² is −0.01, with z along the axis of Vzz; Pt2's d orbitals hold 9.30 electrons, and dxy + dx²−y² − (dxz + dyz)/2 − dz² is −0.03, with z along the axis of Vzz. These counts move charge from anions to cations, so they compare only between sites with like neighbours, and to about 0.03 electron. A positive imbalance makes Vzz more positive, but uneven p orbitals, which aren't counted, often outweigh it.", "The gradient at Pt1 and Pt2 is what is left of large parts that cancel.", "At Ag1, Ag2, Ag3 and Ag4, a coarser mesh of k-points may change the gradient by up to a quarter, or by 0.04 × 10²¹ V/m² where it is small.", "We haven't compared a gradient at Pt1 and Pt2 with measurement, so the known error doesn't cover it."]}, "run_times": {"this_property": ["r²SCAN single point with electric field gradients (10 atoms, 2,646 k-points): 67 s on 16 vCPUs (Intel Xeon).", "r²SCAN single point with electric field gradients on a coarser k-mesh as a check (10 atoms, 1,344 k-points): 22 s on 16 vCPUs (Intel Xeon).", "r²SCAN single point (10 atoms, 576 k-points): 28 s on 16 vCPUs (Intel Xeon).", "Together these used 31 vCPU-minutes."]}}